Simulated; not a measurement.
{"property": "XPS core-level shifts at a defect", "host": "diamond", "formula": "C", "space_group": "Fd-3m", "defect": "B on a site of C next to Ge on a site of C", "symbol": "B_C–Ge_C(+1)", "charge": 1, "series": ["Core-level shifts of the host's atoms around a guest on a site of C next to Ge on a site of C in diamond"], "method": "Every value is calculated by DFT, and not measured, in the plane-wave PAW program VASP 6.6.1. The cell has 216 sites, on a lattice from r²SCAN in our DFT code, with one mean-value k-point, a cutoff of 410 eV, a finer grid for the density than usual and the PAW files B_GW, C and Ge_d_GW. The start is the lowest state of this charge in an earlier search of many sites, shapes and spins, in r²SCAN and HSE06. Its relaxation is in the meta-GGA r²SCAN, as a closed shell. That state's bonds, charges and core levels are used to choose at most three atoms, within 5.5 Å of the defect. On that structure, r²SCAN, the screened hybrid HSE06 and the GGA PBEsol give each one's binding energy as the difference of two total energies (ΔSCF), without and with a whole core hole. Its electron leaves the cell, the valence electrons relax, and the atoms and the other core electrons are held. The hole has no spin, and there is no spin–orbit coupling. Such an energy holds a constant of the PAW file, so only its shift is given, from a reference in the same supercell. Our own code aligns each cell with the perfect one by its far atoms' core levels, and takes out the potential of a charged defect's images, as Kumagai and Oba's point charges (Phys. Rev. B 89, 195205) in the crystal's calculated static permittivity. The warm-ups start from neutral atoms' density, which in a charged cell draws a harmless warning from VASP's mixer (BRMIX).", "definitions": "A positive shift is to a higher binding energy. It's that between two peaks of one sample, with one Fermi level, in the limit of few defects. A defect that moves the Fermi level also moves all the peaks together, which isn't counted. A charged defect's own potential is counted, with no screening by free carriers or by a nearby defect of the other sign. The initial-state part is from the Kohn–Sham core level in the ground state, and the screening part is the rest, which is negative where the electrons screen the hole better than at the reference. The final state is the one that an SCF with a closed shell reached, and there are no satellites, widths or intensities. Few atoms lie beside a dilute defect, so a shift doesn't show that its peak could be seen. A small v is a vacancy.", "lab_check": "This method missed its lab check, whose mark was a mean miss of 25%. On 36 shifts of a host's atom with one or two known bonds changed, r²SCAN's mean miss was 0.63 eV, or 56% of the measured shifts' mean size (59% in HSE06 and 52% in PBEsol). Of the 34 that were measured at 0.3 eV or more, it gave 33 the right sign and 1 almost no shift, but it gave the smaller shift of Si–H in silicon the wrong sign. All are lines of O, C, Si, Ge or As, so no metal's line was checked, and none was measured at a lone defect in a bulk crystal. They are of the same bond at a surface, at an interface or in a film, where its strain, screening and charge differ. Our shift was too large in 13 of the 14 where our defect was charged (mostly O–H), and too small in 15 of the 22 where it was neutral. On 6 shifts between two forms of a guest, mostly in heavily doped or implanted samples, r²SCAN's mean miss was 2.55 eV (89%), with every sign right. Most of that miss is from two shifts in SiO₂ between forms of opposite charge, which it made about 2.5 times too large.", "known_error": "In our tests in r²SCAN, a cell about twice as large moved 35 shifts at 16 charged defects by a mean 0.02 eV (1.5% of their mean size) and at most 0.08, and 12 shifts at 6 neutral ones by a mean 0.04 eV (6%) and at most 0.15, at a deep defect in silicon. A cutoff of 600 eV with harder PAW files for the light elements moved 20 shifts by a mean 0.01 eV (0.7%). Like atoms' core levels in the perfect cells differ by up to 0.04 eV, and mostly by under 0.01, so a shift of under 0.1 eV means little. Searching 61 defects again, with three times the random moves, found a lower state at 7 of their 183 stable charges (4%).", "notes": ["With one k-point, atoms that should be alike beside a deep defect in silicon can differ in their places and shifts, and the most shifted of them is the one given. This host has shown the same error.", "In our test on one pair of gas molecules, the frozen core of this PAW file for B made the B 1s shift 7% larger than all-electron ΔSCF's in PySCF."], "lines": [{"line": "B 1s", "atom": "B1", "which": "the defect's own B", "neighbours_in_r²SCAN": "3 C at 1.53 Å and 1 Ge at 1.94 Å", "against": "the line of B_C(-1) in the same crystal", "no_value": {"r²SCAN": "With the core hole, a level was partly filled."}}, {"line": "Ge 2p", "atom": "Ge2", "which": "the defect's own Ge", "neighbours_in_r²SCAN": "3 C at 1.77 Å and 1 B at 1.94 Å", "against": "the line of Ge_C(0) in the same crystal", "no_value": {"r²SCAN": "With the core hole, a level was partly filled."}}, {"line": "C 1s", "atom": "C4", "which": "the C whose bonds the defect changes most, or one of several such, which is on or near a site of its own, 1.5 Å from the nearest part of the defect", "neighbours_in_r²SCAN": "1 B at 1.53 Å and 3 C at 1.53 to 1.60 Å", "against": "the line of C in the perfect crystal", "note": "With the hole the lowest empty level lies only 0.17 eV in PBEsol above the highest filled one, at this k-point. So some charge may have fallen towards that hole, or another final state may lie close by, and this shift is less sure.", "shift_eV": {"r²SCAN": 0.33, "HSE06": 0.41, "PBEsol": 0.33}, "agreement_between_methods": "The three methods agree on the sign. They span 0.08 eV, or 22% of their mean size.", "parts_in_r²SCAN_eV": {"initial_state": 0.55, "screening": -0.22}, "alignment_and_images_included_in_r²SCAN_eV": 0.64, "reference_sites_in_r²SCAN": [{"neighbours": "4 C at 1.54 Å"}]}], "structure_in_r²SCAN": {"shape": "One B lies 0.43 Å from a 4-fold site of C, with 3 C at 1.53 Å and 1 Ge at 1.94 Å. One Ge lies on a 4-fold site of C, with 3 C at 1.77 Å and 1 B at 1.94 Å. Those two atoms are 1.94 Å apart.", "largest_force_eV_per_Å": 0.03, "triplet_above_the_closed_shell_at_this_structure_and_k_point_eV": 0.83, "nearest_and_most_shifted_atoms": {"columns": "atom, x, y and z (Å from the defect's middle), and initial-state shift (eV; B 1s, C 1s and Ge 2p) from its own site in the perfect crystal, or for one of the defect's own atoms from its reference", "rows": ["B1 -0.560 0.561 0.561 +4.43", "Ge2 0.561 -0.561 -0.561 +1.93", "C3 0.647 1.222 1.223 +0.55", "C4 -1.222 1.222 -0.647 +0.55", "C5 -1.222 -0.647 1.222 +0.55", "C6 -0.477 -1.578 -1.578 +0.05", "C7 1.578 0.477 -1.578 +0.05", "C8 1.578 -1.578 0.478 +0.05", "C9 -2.119 2.119 0.325 +1.30", "C10 -2.119 0.325 2.119 +1.29", "C11 -0.324 2.119 2.119 +1.29", "C12 0.562 -2.384 -2.384 +0.94", "C13 2.384 -0.561 -2.384 +0.94", "C14 2.384 -2.384 -0.561 +0.94", "C15 1.492 2.119 0.312 +0.78", "C16 1.492 0.312 2.119 +0.78", "C17 -2.991 1.204 1.204 +0.88", "C18 -1.204 1.204 2.992 +0.88"]}, "references": {"B_C(-1)": "One B lies on a 4-fold site of C, with 4 C at 1.58 Å.", "Ge_C(0)": "One Ge lies on a 4-fold site of C, with 4 C at 1.77 Å."}, "primitive_cell_Å": ["0.0000 1.7799 -1.7799", "-1.7799 -1.7799 0.0000", "0.0000 1.7799 1.7799"], "supercell_matrix": [[-3, 0, 3], [-3, 0, -3], [-3, -6, -3]], "nearest_image_Å": 10.7}, "run_times": ["r²SCAN relaxation in VASP, with core levels and a triplet's single point, 3 runs (216 atoms): 306 to 355 s each on 16 vCPUs (AMD EPYC).", "r²SCAN relaxation of the perfect cell in VASP, with core levels (216 atoms): 132 s on 16 vCPUs (AMD EPYC).", "r²SCAN single point in VASP, and its Bader charges in critic2 (216 atoms): 308 s on 16 vCPUs (AMD EPYC).", "r²SCAN single points without a core hole and with each, in VASP, from a semilocal warm-up, 4 runs (216 atoms): 161 to 355 s each on 16 vCPUs (AMD EPYC).", "HSE06 single point without a core hole, in VASP, from a semilocal warm-up, 2 runs (216 atoms): 305 to 452 s each on 16 vCPUs (AMD EPYC).", "HSE06 single point with a core hole, in VASP, from a semilocal warm-up, 2 runs (216 atoms): 361 to 556 s each on 16 vCPUs (AMD EPYC).", "PBEsol single points without a core hole and with each, in VASP, from a semilocal warm-up, 2 runs (216 atoms): 130 to 430 s each on 16 vCPUs (AMD EPYC, Intel Xeon).", "PBEsol single point without a core hole, in VASP, from a semilocal warm-up (216 atoms): 38 s on 16 vCPUs (Intel Xeon)."]}